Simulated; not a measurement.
{"formula": "La2YP3", "space_group": "I4/mmm", "property": "optical response and colour of a metal", "method": {"name": "r²SCAN+rVV10", "program": "dft", "known_error": "In our tests on 21 metals, its reflectance near 633 nm missed the measured one by 4 percentage points in the median, but by 19 to 28 in copper, TiN and AuAl₂, and in an earlier test by 38 in VN."}, "notes": ["The spectrum is that of independent particles, without local fields or spin–orbit coupling. The free electrons' damping isn't calculated, but taken as 0.1 eV. The transitions between bands are smeared by 0.1 eV, and their lifetimes, which would smooth peaks and dips, are left out.", "A reflectance is a flat surface's at normal incidence, and the colour is that of its mirror reflection in daylight. They and ε are means over polarisations. The film is free-standing and has that mean ε, and the sunlight is AM1.5G. The sphere is far smaller than the wavelength, and a value for a range is a mean over photon energy. The dip is the lowest clear local minimum from 390 to 750 nm, and its place is only rough.", "r²SCAN+rVV10 misplaces the f levels of La, so the transitions from or to them are unreliable."], "caution": "Some of these results are doubtful; see the notes after them.", "values": {"unscreened_plasma_energy_of_free_electrons_eV": null, "polarisation_of_plasmon_and_onset": "none, as they are those of the mean ε", "lowest_plasmon_eV": null, "interband_onset_eV": null, "reflectance_percent": {"450 nm": 33, "550 nm": 32, "633 nm": 34, "650 nm": 34}, "permittivity_at_633_nm": {"ε1": 8.4, "ε2": 8.5}, "dip_in_reflectance": {"wavelength_nm": 510, "reflectance_percent": 31}, "interband_ε2": {"0.5 eV": 8.3, "0.75 eV": 10, "1 eV": 9.0, "1.25 eV": 8.6, "1.5 eV": 8.4, "2 eV": 8.4, "3 eV": 8.4, "5 eV": 9.1}, "colour_CIELAB": {"L*": 63, "a*": 3, "b*": -1, "C*": 3}, "sunlight_absorbed_by_an_opaque_piece_percent": 65, "daylight_through_a_10_nm_film_percent": 46, "width_of_hyperbolic_range_eV": 0.0, "absorption_of_a_small_sphere_in_water_um2_per_um3": {"400 to 700 nm": 11, "700 to 1350 nm": 4.6}, "mean_interband_ε2_from_800_to_2500_nm": 9.1}, "structure": {"cell": {"a": 4.201, "c": 17.76}, "sites": [["La", "4e", 0, 0, 0.3351], ["Y", "2a", 0, 0, 0], ["P", "2b", 0, 0, 0.5], ["P", "4e", 0, 0, 0.1623]], "relaxed_in": "r²SCAN+rVV10", "starting_structure": "a calculated one from the Alexandria database"}, "ground_state": {"method": "r²SCAN+rVV10", "program": "dft", "energy_above_hull_meV_per_atom": 36, "magnetic_order": "none"}, "notes_on_the_results": {"notes": ["In this method it is a semimetal, whose few free carriers depend on how the Fermi level is smeared. Their plasma energy comes out about 0.7 eV, which is too rough to count as a value, and the plasmon gets none either.", "Up to 8 eV, the mean ε₂ of the transitions between bands has local peaks of 10 at 0.7 eV, 10 at 4.4 eV and 9.1 at 6.5 eV. It is already over 1 at 0.3 eV, the lowest energy that is looked at, so no onset is given.", "The absorption of a small sphere of it in water has no strong, clear peak between 0.5 and 5 eV, but rises to 45 μm² per μm³ by 5 eV. The sphere's plasmon needs ε₁ near −3.5 and a small ε₂.", "From 5.16 eV to 5.27 eV, ε₁ is negative for one polarisation and positive for another. But to count as hyperbolic it has to be larger in size than ε₂ in both, and no such range is 0.05 eV wide. Within that stretch it comes nearest at 5.20 eV, where ε is 0.98 + 7.4i across c and −0.25 + 8.8i along c.", "The remaining notes are on the crystal's structure and ground state.", "The ground state's bands, in r²SCAN+rVV10, touch or overlap only slightly, and that functional can close a real gap."]}, "run_times": {"this_property": ["r²SCAN+rVV10 single point with independent-particle optics (6 atoms, 400 k-points, 200-point k-mesh for the optics, 98 bands, k·p interpolation between the k-points): 80 s on 4 vCPUs (Intel Xeon)."]}}